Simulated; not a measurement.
{"formula": "KHgMnBr6", "space_group": "P-31c", "property": "Bader charges", "method": {"name": "r²SCAN+U+rVV10 (U = 1.7 eV on Mn), with Bader's analysis of the density", "program": "our DFT code", "known_error": "In our tests on over 100 crystals, our DFT code's and VASP's mean charges of an element differed by 0.01 e in the median, and by about 0.3 e at most, in perchlorates, where our DFT code's match a calculation with all the electrons."}, "notes": ["A Bader charge is not an oxidation state: in a salt it's usually smaller, and in an alloy it also counts how the atoms share the space.", "Our own script averages the atoms' charges, and gives any maximum of the density on a bond between two like atoms of a non-metal or metalloid to those atoms.", "Electrons between the atoms, as in an electride, count as an atom's unless the density has a maximum there.", "The values leave out spin–orbit coupling.", "The remaining notes are on the crystal's structure and ground state.", "r²SCAN+U+rVV10 can choose the wrong magnetic order, or give one to a crystal that really has none."], "caution": "The crystal's structure or ground state is in some doubt; see the notes after the results.", "values": {"mean_charges_e": {"K": 0.85, "Hg": 0.79, "Mn": 1.42, "Br": -0.51}, "mean_basin_volumes_Å3": {"K": 22.1, "Hg": 20.8, "Mn": 11.2, "Br": 38.6}}, "structure": {"cell": {"a": 6.971, "c": 13.8}, "sites": [["K", "2b", 0, 0, 0], ["Hg", "2c", "1/3", "2/3", 0.25], ["Mn", "2d", "2/3", "1/3", 0.25], ["Br", "12i", 0.0205, 0.3857, 0.6366]], "relaxed_in": "r²SCAN+U+rVV10 (U = 1.7 eV on Mn)", "starting_structure": "a calculated one from the Alexandria database"}, "ground_state": {"method": "r²SCAN+U+rVV10", "program": "our DFT code", "energy_above_hull_meV_per_atom": 95, "magnetic_order": "ferromagnetic", "kind_of_order_is_decided_in_this_method": false}, "notes_on_the_results": {"notes": ["The remaining notes are on the crystal's structure and ground state.", "The magnetic order is undecided, since the lowest states are too close to rank with confidence.", "The Mn ions lie on a symmetry axis and, by a rough count from the net moment, may have their d level partly filled. Uniform strains that split it led to no clearly lower state, but no run started from a Jahn–Teller distortion that alternates from ion to ion. So r²SCAN+U+rVV10 could have missed a gap that needs such a distortion, or an order of the orbitals or charges.", "The crystal comes out as a metal with its U, which suits insulators: a U favours moments, and an order of charges or orbitals that would open a gap can be missed."]}, "run_times": {"this_property": ["Our DFT code, r²SCAN+U+rVV10 single point with Bader charges (18 atoms, 196 k-points, spin-polarised): 64 s on 16 vCPUs (Intel Xeon)."]}}